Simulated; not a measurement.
{"formula": "Pd5Pt2", "space_group": "C2/m", "property": "Bader charges", "method": {"name": "r²SCAN, with Bader's analysis of the density", "program": "our DFT code", "known_error": "In our tests on over 100 crystals, our DFT code's and VASP's mean charges of an element differed by 0.01 e in the median, and by about 0.3 e at most, in perchlorates, where our DFT code's match a calculation with all the electrons."}, "notes": ["Sites are numbered by element in the order of the structure's list, and are given only where an element's atoms differ by 0.05 e or more.", "A Bader charge is not an oxidation state: in a salt it's usually smaller, and in an alloy it also counts how the atoms share the space.", "Our own script averages the atoms' charges, and gives any maximum of the density on a bond between two like atoms of a non-metal or metalloid to those atoms.", "Electrons between the atoms, as in an electride, count as an atom's unless the density has a maximum there.", "The values leave out spin–orbit coupling.", "The remaining notes are on the crystal's structure and ground state.", "The magnetic orders were compared without spin–orbit coupling, which is strong on Pt, and can change which is lowest."], "caution": "The crystal's structure or ground state is in some doubt; see the notes after the results.", "structure": {"cell": {"a": 8.772, "b": 3.915, "c": 6.194, "beta": 98.08}, "sites": [["Pd", "2a", 0, 0, 0], ["Pd", "4i", 0.144, 0, 0.4278], ["Pd", "4i", 0.4295, 0, 0.2861], ["Pt", "4i", 0.2847, 0, 0.858]], "relaxed_in": "r²SCAN", "starting_structure": "a calculated one from the Alexandria database"}, "values": {"mean_charges_e": {"Pd": 0.07, "Pt": -0.17}, "charges_of_unlike_sites_e": {"Pd1": 0.1, "Pd2": 0.05, "Pd3": 0.07}, "mean_basin_volumes_Å3": {"Pd": 14.4, "Pt": 16.5}}, "ground_state": {"method": "r²SCAN", "program": "our DFT code", "energy_above_hull_meV_per_atom": 8, "magnetic_order": "ferromagnetic"}, "notes_on_the_results": {"notes": ["The remaining notes are on the crystal's structure and ground state.", "DFT often gives a metal weak moments that the real one lacks, so this one's may not be real.", "Spin–orbit coupling takes the ground state's largest spin moment from 0.48 to 0.19 μB."]}, "run_times": {"this_property": ["Our DFT code, r²SCAN single point with Bader charges (7 atoms, 864 k-points, spin-polarised): 42 s on 16 vCPUs (AMD EPYC)."]}}